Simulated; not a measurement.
{"formula": "Ti2V2O7", "space_group": "C2/m", "property": "band gap", "method": {"name": "HSE06, without phonons or spin–orbit coupling", "program": "dft", "known_error": "In our tests on seven magnetic oxides of Ti or V, HSE06's gap was 0.9 to 2.2 eV wider than the measured one."}, "notes": ["Whether the gap is direct is judged in the zone of the magnetic cell, which is twice as large as the crystal's primitive cell and folds its bands.", "Excitations within a partly filled d shell can absorb light far below this gap.", "The remaining notes are on the crystal's structure and ground state.", "r²SCAN+U can choose the wrong magnetic order, or give one to a crystal that really has none."], "values": {"band_gap_eV": 2.96, "gap_type": "indirect", "least_direct_gap_eV": 3.01, "sizes_of_the_largest_moments_within_atomic_spheres_μB": {"V": 1.54}}, "structure": {"cell": {"a": 6.232, "b": 8.448, "c": 5.125, "beta": 98.85}, "sites": [["Ti", "4i", 0.2598, 0, 0.399], ["V", "4g", 0, 0.3115, 0], ["O", "2c", 0, 0, 0.5], ["O", "4i", 0.4307, 0, 0.7421], ["O", "8j", 0.2334, 0.1845, 0.2061]], "relaxed_in": "r²SCAN+U (U = 1.4 eV on Ti and 1 eV on V)", "starting_structure": "a calculated one from the Alexandria database"}, "ground_state": {"method": "r²SCAN+U", "program": "dft", "energy_above_hull_meV_per_atom": 88, "band_gap_eV": 1.49, "magnetic_order": "antiferromagnetic"}, "run_times": {"this_property": ["HSE06 single point with band energies (22 atoms, 36 k-points, bands at 4 k-points, spin-polarised): 6.1 min on 16 vCPUs (Intel Xeon)."]}}